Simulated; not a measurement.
{"material": "La₀.₅Y₀.₅Sc₀.₇₅In₀.₂₅O₃/LaInO₃ on La₀.₅Y₀.₅Sc₀.₇₅In₀.₂₅O₃(001)", "family": "junctions of perovskite oxides", "design": {"substrate": "La0.5Y0.5Sc0.75In0.25O3", "face": "001", "first": "La0.5Y0.5Sc0.75In0.25O3", "second": "LaInO3"}, "junction": "La₀.₅Y₀.₅Sc₀.₇₅In₀.₂₅O₃/LaInO₃ on La₀.₅Y₀.₅Sc₀.₇₅In₀.₂₅O₃(001)", "structure": "perovskite", "substrate": "La₀.₅Y₀.₅Sc₀.₇₅In₀.₂₅O₃", "face": "(001)", "method": {"program": "dft", "version": "0.2.0 for most permittivities and relaxations of superlattices", "settings": "PAW at 520 eV. Each layer is relaxed in r²SCAN as a strained bulk crystal. Its band edges are those of a dielectric-dependent hybrid, which is PBE0 with its share of exact exchange set once to the inverse of the layer's electronic permittivity in r²SCAN. r²SCAN adds the shifts from a finer k-mesh and from spin–orbit coupling. The potentials at the atoms of an r²SCAN superlattice line up the two layers, whose middles are held while the interfaces relax, and the barriers are the mean of its two interfaces'."}, "check_against_measurements": {"summary": "The barrier for holes was compared with five measured junctions (Schafranek et al., 2011; Treske et al., 2015; Baniecki et al., 2017; Kim et al., 2019; Hoffmann et al., 2026), which are too few for a verdict. Two of the five are photoemission values that their authors think 0.3 and 0.4 eV too small, and two more junctions were left out since laboratories disagree. Its mean error was 0.58 eV in a value, more than the measured values' mean size of 0.34 eV, and 0.43 eV in a change between two junctions, which beats predicting no change (0.73 eV) only through one of the five. Two barriers calculated as 1.1 eV were measured as 0.16 and 0.30 eV, and one calculated as −0.54 eV as 0.15 eV. HSE06, which hadn't been chosen beforehand, did better on the same five, with 0.37 eV in a value and 0.16 eV in a change. The barrier for electrons did worse than predicting no change, with a mean error of 1.2 eV on six junctions, whose values were derived from valence offsets and gaps, or from tunnelling fits that their authors call underestimates (Kim et al., 2017 and 2019; Cho et al., 2021). Alloys and the gaps are unchecked.", "properties": {"barrier for holes": {"bar": "missed, with too few cases, an error in a change of 0.43 eV, against a bar of 0.35 and 0.73 for predicting no change, and an error in a value of 0.58 eV, against a bar of 0.17", "least_change_taken_as_resolved": "0.75 eV"}}, "failed": {"barrier for electrons": "an error in a change of 0.83 eV, against a bar of 0.13 and 0.27 for predicting no change"}}, "warnings": "An alloy is one small ordered cell, the interfaces are undoped, and the atoms don't vibrate. Whether a layer could be grown, or would relax its strain, separate or take another structure, is untested. Each bulk layer keeps a centre of inversion, so a ferroelectric is calculated unpolarised. The superlattice's free planes can polarise. In five junctions with a titanate, barring their moves in the plane changed the r²SCAN line-up by up to 0.05 eV. Relaxed in the DFT code's r²SCAN, eleven alloys' lattice constants lay from 0.1% below to 0.8% above the interpolated ones, so an alloy's strains can be out by that much. Two B cations in equal amounts are in rock-salt order, whose gap may be far from a random alloy's. The layers share an AO plane at one interface and a BO₂ plane at the other, and the barriers are the mean of the two. Those planes leave no charge even where the cations' valences differ, so any electron gas is left out.", "definitions": "The barrier for electrons is the second layer's conduction edge less the first's, and that for holes is the first's valence edge less the second's. Of the four methods, the last is the result, and the only one that the check against measurements speaks of. The substrate only sets the lattice in the plane. Strain is positive under tension, against a lattice that in an alloy is interpolated linearly between calculated ones.", "barriers_from_the_first_layer_into_the_second_eV": {"r²SCAN": {"electrons": -0.935, "holes": -0.214}, "HSE06": {"electrons": -1.333, "holes": -0.259}, "dielectric-dependent hybrid": {"electrons": -1.333, "holes": -0.256}, "that hybrid with spin–orbit coupling": {"electrons": -1.334, "holes": -0.256}}, "calculated_alignment": "straddling (type I)", "layers": [{"material": "La₀.₅Y₀.₅Sc₀.₇₅In₀.₂₅O₃", "is_an_ordered_model_of_an_alloy": true, "strains_along_the_cell_vectors_in_the_plane_percent": [0.0, 0.0], "principal_strains_in_the_plane_percent": [-0.0, -0.0], "strain_along_the_growth_percent": 0.4, "mean_bonds_A": {"In–O": 2.157, "Sc–O": 2.109}, "mean_B_O_B_angles_degrees": {"in the plane": 144.0, "across the plane": 141.1}, "electronic_permittivity_r2scan": 4.44, "share_of_exact_exchange": 0.225, "orbitals_of_the_edges_r2scan": {"valence": {"O 2p": 0.951, "In 4d": 0.015, "La 5p": 0.011, "La 5d": 0.011}, "conduction": {"O 2p": 0.051, "Sc 3d": 0.642, "La 5d": 0.078, "La 4f": 0.206, "Y 4d": 0.021}}, "gap_eV": {"r²SCAN": 4.735, "HSE06": 6.019, "dielectric-dependent hybrid": 6.515, "that hybrid with spin–orbit coupling": 6.516}, "structure_before_relaxing_A": {"symbols": ["O", "O", "O", "O", "O", "O", "O", "O", "O", "O", "O", "O", "In", "Sc", "Sc", "Sc", "La", "Y", "La", "Y"], "cell": [[5.679, 0.0, 0.0], [0.0, 5.679, 0.0], [0.0, 0.0, 8.032]], "positions": [[1.277775, 1.561725, -0.200783], [4.117275, 1.277775, 0.200783], [1.561725, 4.401225, -0.200783], [4.401225, 4.117275, 0.200783], [0.283974, 0.0, 2.008], [2.555526, 2.8395, 2.008], [1.277775, 1.561725, 4.216783], [4.117275, 1.277775, 3.815217], [1.561725, 4.401225, 4.216783], [4.401225, 4.117275, 3.815217], [-0.283974, 0.0, 6.024], [3.123474, 2.8395, 6.024], [0.0, 0.0, 0.0], [2.8395, 2.8395, 0.0], [0.0, 0.0, 4.016], [2.8395, 2.8395, 4.016], [2.8395, 0.0, 2.008], [0.0, 2.8395, 2.008], [2.8395, 0.0, 6.024], [0.0, 2.8395, 6.024]]}, "structure_after_relaxing_A": {"symbols": ["O", "O", "O", "O", "O", "O", "O", "O", "O", "O", "O", "O", "In", "Sc", "Sc", "Sc", "La", "Y", "La", "Y"], "cell": [[5.679, 0.0, 0.0], [0.0, 5.679, 0.0], [-0.036585, 0.015502, 8.063824]], "positions": [[1.08674, 1.785119, 7.507021], [3.939204, 1.153619, 0.469595], [1.703211, 4.540883, 7.594229], [4.555674, 3.909383, 0.556803], [0.571536, 0.348107, 2.05541], [2.103309, 3.025711, 2.018813], [1.090302, 1.747744, 4.54497], [3.967813, 1.154883, 3.596921], [1.674601, 4.539619, 4.466902], [4.552112, 3.946758, 3.518854], [5.070878, -0.332605, 6.008413], [3.539105, 2.668791, 6.045011], [0.0, -0.0, -0.0], [2.8395, 2.8395, -0.0], [-0.018293, 0.007751, 4.031912], [2.821207, 2.847251, 4.031912], [2.883859, -0.2675, 2.028904], [-0.101083, 2.557262, 2.047084], [2.758556, 0.283002, 6.03492], [0.064497, 3.13724, 6.016739]]}}, {"material": "LaInO₃", "is_an_ordered_model_of_an_alloy": false, "strains_along_the_cell_vectors_in_the_plane_percent": [-2.74, -2.74], "principal_strains_in_the_plane_percent": [-2.74, -2.74], "strain_along_the_growth_percent": 3.21, "mean_bonds_A": {"In–O": 2.151}, "mean_B_O_B_angles_degrees": {"in the plane": 143.4, "across the plane": 146.5}, "electronic_permittivity_r2scan": 4.45, "share_of_exact_exchange": 0.225, "orbitals_of_the_edges_r2scan": {"valence": {"O 2p": 0.926, "In 4d": 0.062, "La 4f": 0.008}, "conduction": {"O 2s": 0.254, "O 2p": 0.153, "In 5s": 0.33, "La 5s": 0.023, "La 6s": 0.226, "La 4f": 0.012}}, "gap_eV": {"r²SCAN": 3.586, "HSE06": 4.427, "dielectric-dependent hybrid": 4.926, "that hybrid with spin–orbit coupling": 4.926}, "structure_before_relaxing_A": {"symbols": ["O", "O", "O", "O", "O", "O", "O", "O", "O", "O", "O", "O", "In", "In", "In", "In", "La", "La", "La", "La"], "cell": [[5.679, 0.0, 0.0], [0.0, 5.679, 0.0], [0.0, 0.0, 8.395803]], "positions": [[1.277775, 1.561725, -0.20991], [4.117275, 1.277775, 0.20991], [1.561725, 4.401225, -0.20991], [4.401225, 4.117275, 0.20991], [0.28393, 0.0, 2.098951], [2.55557, 2.8395, 2.098951], [1.277775, 1.561725, 4.407812], [4.117275, 1.277775, 3.987991], [1.561725, 4.401225, 4.407812], [4.401225, 4.117275, 3.987991], [-0.28393, 0.0, 6.296852], [3.12343, 2.8395, 6.296852], [0.0, 0.0, 0.0], [2.8395, 2.8395, 0.0], [0.0, 0.0, 4.197902], [2.8395, 2.8395, 4.197902], [2.8395, 0.0, 2.098951], [0.0, 2.8395, 2.098951], [2.8395, 0.0, 6.296852], [0.0, 2.8395, 6.296852]]}, "structure_after_relaxing_A": {"symbols": ["O", "O", "O", "O", "O", "O", "O", "O", "O", "O", "O", "O", "In", "In", "In", "In", "La", "La", "La", "La"], "cell": [[5.679, 0.0, 0.0], [0.0, 5.679, 0.0], [0.0, 0.0, 8.521985]], "positions": [[1.129229, 1.706437, 7.999066], [3.968729, 1.133063, 0.52292], [1.710271, 4.545937, 7.999066], [4.549771, 3.972563, 0.52292], [0.607927, 0.202778, 2.130496], [2.231573, 3.042278, 2.130496], [1.129229, 1.706437, 4.783912], [3.968729, 1.133063, 3.738073], [1.710271, 4.545937, 4.783912], [4.549771, 3.972563, 3.738073], [5.071073, -0.202778, 6.391489], [3.447427, 2.636722, 6.391489], [0.0, -0.0, -0.0], [2.8395, 2.8395, -0.0], [-0.0, 0.0, 4.260993], [2.8395, 2.8395, 4.260993], [2.92152, -0.257747, 2.130496], [-0.08202, 2.581753, 2.130496], [2.75748, 0.257747, 6.391489], [0.08202, 3.097247, 6.391489]]}}], "superlattice": {"thicknesses_A": {"La₀.₅Y₀.₅Sc₀.₇₅In₀.₂₅O₃": 22.2, "LaInO₃": 27.7}, "atoms_held": [1, 3, 6, 8, 11, 14, 17, 20, 23, 26, 29, 31, 34, 36, 39, 42, 45, 48, 51, 53, 56, 59, 63, 66, 70, 73, 76, 79, 82, 85, 89, 92, 95, 98, 102, 105, 108, 111, 115, 118], "structure_before_relaxing_A": {"symbols": ["O", "O", "O", "O", "O", "O", "O", "O", "O", "O", "O", "O", "O", "O", "O", "O", "O", "O", "O", "O", "O", "O", "O", "O", "O", "O", "O", "O", "O", "O", "O", "O", "O", "In", "In", "In", "Sc", "Sc", "Sc", "Sc", "Sc", "Sc", "Sc", "Sc", "La", "La", "La", "Y", "Y", "Y", "La", "La", "Y", "Y", "Y", "O", "O", "O", "O", "O", "O", "O", "O", "O", "O", "O", "O", "O", "O", "O", "O", "O", "O", "O", "O", "O", "O", "O", "O", "O", "O", "O", "O", "O", "O", "O", "O", "O", "O", "O", "O", "O", "O", "O", "In", "In", "In", "In", "In", "In", "In", "In", "In", "In", "In", "In", "In", "La", "La", "La", "La", "La", "La", "La", "La", "La", "La", "La", "La", "La"], "cell": [[5.679, 0.0, 0.0], [0.0, 5.679, 0.0], [-0.100609, 0.04263, 49.871967]], "positions": [[1.022717, 1.812248, 49.315164], [1.08674, 1.785119, 7.507021], [1.050155, 1.800621, 15.570845], [3.902619, 1.169121, 8.533419], [3.866034, 1.184623, 16.597243], [1.639188, 4.568012, 49.402372], [1.703211, 4.540883, 7.594229], [1.666626, 4.556385, 15.658053], [4.519089, 3.924885, 8.620627], [4.482504, 3.940387, 16.684451], [0.571536, 0.348107, 2.05541], [0.534951, 0.363609, 10.119234], [0.498366, 0.379111, 18.183058], [2.103309, 3.025711, 2.018813], [2.066724, 3.041213, 10.082637], [2.030139, 3.056715, 18.146461], [1.090302, 1.747744, 4.54497], [1.053717, 1.763246, 12.608794], [1.017132, 1.778748, 20.672618], [3.967813, 1.154883, 3.596921], [3.931228, 1.170385, 11.660745], [3.894643, 1.185887, 19.724569], [1.674601, 4.539619, 4.466902], [1.638016, 4.555121, 12.530726], [1.601431, 4.570623, 20.59455], [4.552112, 3.946758, 3.518854], [4.515527, 3.96226, 11.582678], [4.478942, 3.977762, 19.646502], [5.070878, 5.346395, 6.008413], [5.034293, 5.361897, 14.072237], [3.539105, 2.668791, 6.045011], [3.50252, 2.684293, 14.108835], [3.465935, 2.699795, 22.172659], [0.0, 0.0, 0.0], [5.642415, 0.015502, 8.063824], [5.60583, 0.031004, 16.127648], [2.802915, 2.855002, 8.063824], [2.76633, 2.870504, 16.127648], [5.660707, 0.007751, 4.031912], [5.624122, 0.023253, 12.095736], [5.587537, 0.038755, 20.15956], [2.821207, 2.847251, 4.031912], [2.784622, 2.862753, 12.095736], [2.748037, 2.878255, 20.15956], [2.883859, 5.4115, 2.028904], [2.847274, 5.427002, 10.092728], [2.810689, 5.442504, 18.156552], [5.577917, 2.557262, 2.047084], [5.541332, 2.572764, 10.110908], [5.504747, 2.588266, 18.174732], [2.758556, 0.283002, 6.03492], [2.721971, 0.298504, 14.098744], [0.064497, 3.13724, 6.016739], [0.027912, 3.152742, 14.080563], [-0.008673, 3.168244, 22.144387], [1.02862, 1.749068, 23.783093], [1.02862, 1.749068, 32.305078], [1.02862, 1.749068, 40.827063], [3.86812, 1.175694, 24.828932], [3.86812, 1.175694, 33.350917], [3.86812, 1.175694, 41.872902], [3.968729, 1.133063, 0.52292], [1.609662, 4.588568, 23.783093], [1.609662, 4.588567, 32.305078], [1.609662, 4.588568, 40.827063], [4.449162, 4.015193, 24.828932], [4.449162, 4.015193, 33.350917], [4.449162, 4.015193, 41.872902], [4.549771, 3.972563, 0.52292], [0.507318, 0.245409, 26.436508], [0.507318, 0.245409, 34.958493], [0.507318, 0.245409, 43.480478], [2.130964, 3.084908, 26.436508], [2.130964, 3.084908, 34.958493], [2.130964, 3.084908, 43.480478], [1.02862, 1.749068, 29.089924], [1.02862, 1.749068, 37.611909], [1.02862, 1.749068, 46.133894], [3.86812, 1.175694, 28.044085], [3.86812, 1.175694, 36.56607], [3.86812, 1.175694, 45.088055], [1.609662, 4.588568, 29.089924], [1.609662, 4.588568, 37.611909], [1.609662, 4.588568, 46.133894], [4.449162, 4.015193, 28.044085], [4.449162, 4.015193, 36.56607], [4.449162, 4.015193, 45.088055], [4.970464, 5.518852, 22.175516], [4.970464, 5.518852, 30.697501], [4.970464, 5.518852, 39.219486], [4.970464, 5.518852, 47.741471], [3.346818, 2.679352, 30.697501], [3.346818, 2.679352, 39.219486], [3.346818, 2.679352, 47.741471], [5.578391, 0.042631, 24.306012], [5.578391, 0.042631, 32.827997], [5.578391, 0.042631, 41.349982], [2.738891, 2.88213, 24.306012], [2.738891, 2.88213, 32.827997], [2.738891, 2.88213, 41.349982], [2.8395, 2.8395, -0.0], [5.578391, 0.042631, 28.567005], [5.578391, 0.042631, 37.08899], [5.578391, 0.042631, 45.610975], [2.738891, 2.88213, 28.567005], [2.738891, 2.88213, 37.08899], [2.738891, 2.88213, 45.610975], [2.820911, 5.463884, 26.436508], [2.820911, 5.463884, 34.958493], [2.820911, 5.463884, 43.480478], [5.496371, 2.624383, 26.436508], [5.496371, 2.624384, 34.958493], [5.496371, 2.624384, 43.480478], [2.656871, 0.300378, 22.175516], [2.656871, 0.300378, 30.697501], [2.656871, 0.300378, 39.219486], [2.656871, 0.300378, 47.741471], [-0.018589, 3.139877, 30.697501], [-0.018589, 3.139877, 39.219486], [-0.018589, 3.139877, 47.741471]]}, "structure_after_relaxing_A": {"symbols": ["O", "O", "O", "O", "O", "O", "O", "O", "O", "O", "O", "O", "O", "O", "O", "O", "O", "O", "O", "O", "O", "O", "O", "O", "O", "O", "O", "O", "O", "O", "O", "O", "O", "In", "In", "In", "Sc", "Sc", "Sc", "Sc", "Sc", "Sc", "Sc", "Sc", "La", "La", "La", "Y", "Y", "Y", "La", "La", "Y", "Y", "Y", "O", "O", "O", "O", "O", "O", "O", "O", "O", "O", "O", "O", "O", "O", "O", "O", "O", "O", "O", "O", "O", "O", "O", "O", "O", "O", "O", "O", "O", "O", "O", "O", "O", "O", "O", "O", "O", "O", "O", "In", "In", "In", "In", "In", "In", "In", "In", "In", "In", "In", "In", "In", "La", "La", "La", "La", "La", "La", "La", "La", "La", "La", "La", "La", "La"], "cell": [[5.679, 0.0, 0.0], [0.0, 5.679, 0.0], [-0.100609, 0.04263, 49.871967]], "positions": [[1.09085, 1.717731, 49.254067], [1.08674, 1.785119, 7.507021], [1.04955, 1.801983, 15.577152], [3.902619, 1.169121, 8.533419], [3.86792, 1.18478, 16.603952], [1.691629, 4.632506, 49.359641], [1.703211, 4.540883, 7.594229], [1.66652, 4.555921, 15.661374], [4.519089, 3.924885, 8.620627], [4.482245, 3.942299, 16.693258], [0.600533, 0.339836, 2.065681], [0.534951, 0.363609, 10.119234], [0.505865, 0.379264, 18.1985], [2.074985, 3.044526, 2.043921], [2.066724, 3.041213, 10.082637], [2.03568, 3.058724, 18.162149], [1.076255, 1.749396, 4.547362], [1.053717, 1.763246, 12.608794], [1.049535, 1.76569, 20.70729], [3.966433, 1.159881, 3.597085], [3.931228, 1.170385, 11.660745], [3.916556, 1.197466, 19.720965], [1.658007, 4.53063, 4.492278], [1.638016, 4.555121, 12.530726], [1.606551, 4.565109, 20.626634], [4.527137, 3.957846, 3.519377], [4.515527, 3.96226, 11.582678], [4.494311, 3.979717, 19.663067], [5.064635, 5.3466, 6.012189], [5.034293, 5.361897, 14.072237], [3.535784, 2.668549, 6.047694], [3.50252, 2.684293, 14.108835], [3.500629, 2.680104, 22.185355], [0.025429, -0.005155, -0.019557], [5.642415, 0.015502, 8.063824], [5.608092, 0.030728, 16.13587], [2.802915, 2.855002, 8.063824], [2.766869, 2.87126, 16.135139], [5.660479, 0.000329, 4.03359], [5.624122, 0.023253, 12.095736], [5.591888, 0.045655, 20.185114], [2.808233, 2.851152, 4.04237], [2.784622, 2.862753, 12.095736], [2.765795, 2.874728, 20.177721], [2.892912, 5.416902, 2.012627], [2.847274, 5.427002, 10.092728], [2.816152, 5.445288, 18.172983], [5.554226, 2.53398, 2.088371], [5.541332, 2.572764, 10.110908], [5.506421, 2.588351, 18.179821], [2.758211, 0.28261, 6.036428], [2.721971, 0.298504, 14.098744], [0.063047, 3.139388, 6.026843], [0.027912, 3.152742, 14.080563], [0.024992, 3.188875, 22.142187], [0.943904, 1.80292, 23.694103], [1.02862, 1.749068, 32.305078], [1.028736, 1.749679, 40.824595], [3.786093, 1.136776, 24.762056], [3.86812, 1.175694, 33.350917], [3.867557, 1.173648, 41.865218], [4.053968, 1.196559, 0.549638], [1.519518, 4.525022, 23.684149], [1.609662, 4.588567, 32.305078], [1.613213, 4.590783, 40.82629], [4.382457, 4.050913, 24.869729], [4.449162, 4.015193, 33.350917], [4.454474, 4.010864, 41.86278], [4.63556, 3.917686, 0.540151], [0.493782, 0.256167, 26.388069], [0.507318, 0.245409, 34.958493], [0.504652, 0.244555, 43.470917], [2.109333, 3.080493, 26.414816], [2.130964, 3.084908, 34.958493], [2.133114, 3.083971, 43.467394], [1.037102, 1.740287, 29.088808], [1.02862, 1.749068, 37.611909], [1.018985, 1.757753, 46.097496], [3.877421, 1.183739, 28.020513], [3.86812, 1.175694, 36.56607], [3.85747, 1.167088, 45.08893], [1.615646, 4.593955, 29.066585], [1.609662, 4.588568, 37.611909], [1.603025, 4.585558, 46.112881], [4.453913, 4.011788, 28.035793], [4.449162, 4.015193, 36.56607], [4.44343, 4.02082, 45.066734], [4.974317, 5.384652, 22.164017], [4.972779, 5.517965, 30.687253], [4.970464, 5.518852, 39.219486], [4.982656, 5.511571, 47.740478], [3.345843, 2.678851, 30.689657], [3.346818, 2.679352, 39.219486], [3.365802, 2.687657, 47.71555], [5.54984, 0.049972, 24.26117], [5.578391, 0.042631, 32.827997], [5.578575, 0.042243, 41.344736], [2.720463, 2.887277, 24.259633], [2.738891, 2.88213, 32.827997], [2.741092, 2.881836, 41.343564], [2.855879, 2.83751, -0.016385], [5.580297, 0.045384, 28.545937], [5.578391, 0.042631, 37.08899], [5.575475, 0.040725, 45.598384], [2.736203, 2.879268, 28.550219], [2.738891, 2.88213, 37.08899], [2.740591, 2.886041, 45.593995], [2.816182, 5.456249, 26.43837], [2.820911, 5.463884, 34.958493], [2.818729, 5.463286, 43.466641], [5.481625, 2.635165, 26.395373], [5.496371, 2.624384, 34.958493], [5.501202, 2.623645, 43.473236], [2.67922, 0.307423, 22.216969], [2.656236, 0.298604, 30.693502], [2.656871, 0.300378, 39.219486], [2.662749, 0.31239, 47.690223], [-0.020269, 3.138223, 30.687592], [-0.018589, 3.139877, 39.219486], [-0.008748, 3.132643, 47.734521]]}}, "run_times": ["r²SCAN relaxation of a strained layer in the DFT code, 4 runs (20 atoms): 59 to 139 s each on 16 vCPUs (Intel Xeon).", "r²SCAN bands and permittivity of a strained layer in the DFT code, 2 runs (20 atoms): 115 to 163 s each on 16 vCPUs (AMD EPYC, Intel Xeon).", "r²SCAN, HSE06, dielectric-dependent hybrid and spin–orbit levels of a strained layer in the DFT code, 2 runs (20 atoms): 458 to 621 s each on 16 vCPUs (Intel Xeon).", "r²SCAN relaxation of the superlattice (120 atoms): 327 s on 16 vCPUs (Intel Xeon)."]}